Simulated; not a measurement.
{"formula": "In3GaN4", "space_group": "Cm", "property": "Seebeck coefficient against doping and temperature", "of": {"carriers": "holes"}, "method": {"name": "Boltzmann equation at a constant relaxation time, on HSE06's bands with spin–orbit coupling, as our own script fitted them to its levels and r²SCAN's", "program": "The DFT code and BoltzTraP2 26.3.1", "known_error": "In our tests on 16 doped crystals with gaps under 1 eV in r²SCAN, it missed 66 measured coefficients by 20 μV/K in the median, and nine in ten by under 70."}, "notes": ["BoltzTraP2 interpolated the bands from 263 k-points that symmetry leaves distinct, and misses further points near the edges by about 1 meV.", "Each mass is that of one parabolic band with as many holes and the same conductivity or Seebeck coefficient.", "The values without an axis are for grains of all orientations side by side. In so low a symmetry the axes are the conductivity's principal ones, which are found anew at each doping and temperature.", "While one sign of carrier conducts, the coefficient depends on how the relaxation time changes with energy, and not on its length. The second set of values has scattering in proportion to the density of states, which in doped crystals missed measurements by more, nearly always falling short, and sometimes had the wrong sign.", "Doping only moves the Fermi level in the static crystal's bands, which is crude at 10²¹ per cm³. Phonon drag and polarons are left out, and whether the crystal can be so doped or so heated isn't calculated."], "caution": "Some of these results are doubtful; see the notes after them.", "values": {"net_doping_per_cm3": [1e+18, 1e+19, 1e+20, 1e+21], "seebeck_coefficient_microvolt_per_K": {"300 K": [526, 332, 172, 84], "600 K": [680, 482, 295, 143], "900 K": [691, 556, 362, 184]}, "seebeck_coefficient_with_scattering_by_density_of_states_microvolt_per_K": {"300 K": [432, 238, 78, 53], "600 K": [564, 369, 188, 90], "900 K": [-438, 410, 266, 126]}, "seebeck_coefficient_by_axis_microvolt_per_K": {"best conducting": {"300 K": [493, 299, 141, 79], "600 K": [649, 452, 269, 136], "900 K": [684, 539, 347, 180]}, "second": {"300 K": [571, 375, 199, 86], "600 K": [701, 504, 311, 146], "900 K": [702, 566, 370, 186]}, "third": {"300 K": [572, 377, 204, 89], "600 K": [706, 509, 316, 147], "900 K": [688, 568, 372, 186]}}, "conductivity_over_relaxation_time_1e18_per_ohm_m_s": {"300 K": [0.026, 0.26, 2.1, 17], "600 K": [0.02, 0.2, 1.9, 18], "900 K": [0.019, 0.18, 1.8, 18]}, "conductivity_over_relaxation_time_by_axis_1e18_per_ohm_m_s": {"best conducting": {"300 K": [0.046, 0.44, 3.1, 19], "600 K": [0.026, 0.26, 2.4, 19], "900 K": [0.022, 0.22, 2.1, 19]}, "second": {"300 K": [0.019, 0.19, 1.9, 18], "600 K": [0.018, 0.18, 1.8, 18], "900 K": [0.019, 0.18, 1.8, 18]}, "third": {"300 K": [0.015, 0.15, 1.4, 15], "600 K": [0.015, 0.15, 1.5, 15], "900 K": [0.016, 0.15, 1.5, 15]}}, "undoped_seebeck_coefficient_microvolt_per_K": {"600 K": -723, "900 K": -471}, "undoped_seebeck_coefficient_with_scattering_by_density_of_states_microvolt_per_K": {"600 K": -822, "900 K": -528}, "undoped_seebeck_coefficient_by_axis_microvolt_per_K": {"best conducting": {"600 K": -677, "900 K": -494}, "second": {"600 K": -764, "900 K": -451}, "third": {"600 K": -729, "900 K": -467}}, "undoped_conductivity_over_relaxation_time_1e18_per_ohm_m_s": {"600 K": 0.00026, "900 K": 0.014}, "undoped_conductivity_over_relaxation_time_by_axis_1e18_per_ohm_m_s": {"best conducting": {"600 K": 0.00027, "900 K": 0.014}, "second": {"600 K": 0.00027, "900 K": 0.014}, "third": {"600 K": 0.00026, "900 K": 0.013}}, "undoped_carriers_of_each_sign_per_cm3": {"600 K": 1000000000000000.0, "900 K": 5.9e+16}, "fermi_level_below_the_valence_band_top_eV": {"300 K": [-0.09, -0.03, 0.04, 0.17], "600 K": [-0.26, -0.14, -0.02, 0.15], "900 K": [-0.46, -0.28, -0.1, 0.12]}, "conductivity_mass_in_electron_masses": {"300 K": [1.1, 1.1, 1.3, 1.6], "600 K": [1.4, 1.4, 1.5, 1.6], "900 K": [1.5, 1.5, 1.6, 1.6]}, "seebeck_mass_in_electron_masses": {"300 K": [1.3, 1.3, 1.6, 2.9], "600 K": [2.1, 2.1, 2.3, 2.8], "900 K": [2.5, 2.5, 2.6, 2.8]}, "highest_power_factor_over_relaxation_time_1e10_W_per_m_K2_s": {"300 K": 12, "600 K": 36, "900 K": 59}, "doping_at_that_power_factor_per_cm3": {"300 K": 1e+21, "600 K": 1e+21, "900 K": 1e+21}, "seebeck_coefficient_at_that_power_factor_microvolt_per_K": {"300 K": 84, "600 K": 143, "900 K": 184}, "with_a_coefficient_of_at_least_100_microvolt_per_K": {"highest_power_factor_over_relaxation_time_1e10_W_per_m_K2_s": {"300 K": 11}, "doping_at_that_power_factor_per_cm3": {"300 K": 7e+20}, "seebeck_coefficient_at_that_power_factor_microvolt_per_K": {"300 K": 100}}, "gap_of_these_bands_eV": 1.02}, "structure": {"cell": {"a": 12.681, "b": 3.449, "c": 5.992, "beta": 117.93}, "sites": [["In", "2a", 0, 0, 0], ["In", "2a", 0.2441, 0, 0.9068], ["In", "2a", 0.4888, 0, 0.4893], ["Ga", "2a", 0.7457, 0, 0.4176], ["N", "2a", 0.1947, 0, 0.2137], ["N", "2a", 0.4337, 0, 0.0975], ["N", "2a", 0.6827, 0, 0.6624], ["N", "2a", 0.9213, 0, 0.5933]], "relaxed_in": "r²SCAN", "starting_structure": "an ordered model of a disordered alloy, made by putting other elements into a structure from the Materials Project or the Crystallography Open Database and relaxing it with the learned potential PET-OMat"}, "ground_state": {"method": "r²SCAN", "program": "dft", "energy_above_hull_meV_per_atom": 47, "magnetic_order": "none"}, "notes_on_the_results": {"notes": ["The bands are r²SCAN's, corrected by a fit to HSE06's own levels at 61 k-points. Near the edges the fit misses a point that is left out of it by about 4 meV, on average.", "The bands have a gap of 1.02 eV, against a gap of 0.33 eV in r²SCAN with spin–orbit coupling.", "Within 0.3 eV of their top, the valence bands have maxima at Γ (one valley), at Γ (one valley, 0.06 eV lower) and at Γ (one valley, 0.11 eV lower).", "The undoped crystal's own electrons and holes change the coefficient by 10 μV/K or more up to 10¹⁸ per cm³ at 900 K, and the second set's often at heavier doping and lower temperature too. Those values hang on the gap, and on giving electrons and holes the same relaxation time.", "The undoped values hang on the gap, and the coefficient above all on the assumption that electrons and holes have the same relaxation time. At 600 and 900 K they hold only for a perfect crystal, since a real one's defects can outnumber so few carriers. At 600 K the coefficient can be tens of μV/K off, since the sums count no state over 18 kT from the Fermi level. At 300 K the gap is too wide for the sums to give them.", "The highest power factor is sought among the dopings of 10¹⁷ to 10²¹ per cm³ that give the coefficient the carriers' own sign, and leave the Fermi level within 0.5 eV of the gap. At 300, 600 and 900 K it is still rising at one of those limits. At 300 K its coefficient is under 100 μV/K in size, so the carriers' own conduction of heat would leave a poor thermoelectric.", "The remaining notes are on the crystal's structure and ground state.", "Another structure of this formula, one from the Materials Project in space group P6_3mc, lies 26 meV per atom below the crystal.", "In r²SCAN, a gap as narrow as this crystal's is often half the real one, or less."]}, "run_times": {"this_property": ["r²SCAN+SOC single point with band energies, 7 runs (8 atoms, 160 k-points): from 9 s (bands at 9 k-points) to 20 s (bands at 84 k-points) on 16 vCPUs (AMD EPYC), summing to 1.7 min.", "Gaussian-process model of a hybrid's correction to the bands, 3 runs: 2 s each on 4 vCPUs (AMD EPYC), summing to 6 s.", "HSE06+SOC single point with band energies, 2 runs (8 atoms, 48 k-points, light settings): 78 s (bands at 19 k-points) and 88 s (bands at 24 k-points) on 16 vCPUs (AMD EPYC).", "BoltzTraP2, band interpolation and Boltzmann transport (8 atoms, 12 bands, 263 irreducible k-points): 44 s on 4 vCPUs (AMD EPYC).", "BoltzTraP2, band interpolation and search for valleys (8 atoms, 12 bands, 263 irreducible k-points): 35 s on 4 vCPUs (AMD EPYC).", "Together these used 77 vCPU-minutes."]}}